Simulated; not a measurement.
{"formula": "MnO2", "space_group": "Pnma", "property": "electric field gradients and quadrupole couplings", "method": {"name": "r²SCAN+U (U = 1.7 eV on Mn)", "program": "dft", "known_error": "In our tests on 74 crystals, none a known magnet or with a U, 83 quadrupole couplings lay typically 10% from the measured ones, but small ones can be far off, and in four salts with nearly degenerate d orbitals Fe's Mössbauer splittings were mostly 1.6 to 3 times too large."}, "notes": ["The gradients are for atoms at rest. Vzz is the tensor's principal value of largest size. A coupling is the size of eQVzz/h, for the isotope's tabulated quadrupole moment Q (Stone, IAEA, INDC(NDS)-0833, 2021). A site's number counts its element's sites in the structure's order.", "The gradients are those of the magnetic state, whose order, uneven filling of the orbitals or slight distortion can give a site a gradient or an asymmetry that the structure's symmetry forbids. Where it makes a site's atoms differ, the largest is given. An NQR line leaves out the hyperfine field of that order, which would split it.", "The remaining notes are on the crystal's structure and ground state.", "In our tests on oxides, the gap in r²SCAN with a U missed measured ones by 0.5 eV on average, and was about as often too wide as too narrow.", "r²SCAN+U can choose the wrong magnetic order, or give one to a crystal that really has none."], "values": {"sites": {"Mn": {"Vzz_1e21_V_per_m2": 0.93, "asymmetry": 0.34, "Vzz_axis": "at 50° to its shortest bond (to O)", "isotope": "55Mn", "quadrupole_coupling_size_MHz": 7.4, "highest_NQR_line_MHz": 2.17}, "O1": {"Vzz_1e21_V_per_m2": -9.71, "asymmetry": 0.32, "isotope": "17O", "quadrupole_coupling_size_MHz": 6.01, "highest_NQR_line_MHz": 1.77}, "O2": {"Vzz_1e21_V_per_m2": -4.05, "asymmetry": 0.09, "isotope": "17O", "quadrupole_coupling_size_MHz": 2.51, "highest_NQR_line_MHz": 0.751}}}, "structure": {"cell": {"a": 9.24, "b": 2.863, "c": 4.52}, "sites": [["Mn", "4c", 0.1347, 0.25, 0.0285], ["O", "4c", 0.28, 0.25, 0.3211], ["O", "4c", 0.4655, 0.25, 0.7145]], "relaxed_in": "r²SCAN+U (U = 1.7 eV on Mn)", "starting_structure": "a measured one from the Crystallography Open Database"}, "ground_state": {"method": "r²SCAN+U", "program": "dft", "energy_above_hull_meV_per_atom": 0, "magnetic_order": "antiferromagnetic"}, "notes_on_the_results": {"notes": ["By Löwdin's projections, Mn's d orbitals hold 4.96 electrons, and dxy + dx²−y² − (dxz + dyz)/2 − dz² is −0.01, with z along the axis of Vzz. These counts move charge from anions to cations, so they compare only between sites with like neighbours, and to about 0.03 electron. A positive imbalance makes Vzz more positive, but uneven p orbitals, which aren't counted, often outweigh it."]}, "run_times": {"this_property": ["r²SCAN+U single point with electric field gradients (12 atoms, 324 k-points, spin-polarised): 15 s on 16 vCPUs (AMD EPYC).", "r²SCAN+U single point (12 atoms, 324 k-points, spin-polarised): 19 s on 16 vCPUs (AMD EPYC).", "Together these used 9.1 vCPU-minutes."]}}